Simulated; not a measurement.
{"formula": "Ag6HgF8", "space_group": "R-3", "property": "orbital make-up of the electronic states", "method": {"name": "r²SCAN, with Löwdin's projections of the states", "program": "our DFT code", "known_error": "In our tests on 61 crystals, our DFT code and VASP agreed within 0.05 eV on a centre and 1 point on a share nine times in ten, but another choice of orbitals often changes a share by 10 to 60% of itself, and typically moves a centre by 0.1 eV, or by 0.3 for an early metal's d and 0.7 for a metal's p."}, "notes": ["Our DFT code projects the states on free atoms' orbitals, made orthogonal by Löwdin's method, and our own script averages over energy, so counts and shares are approximate.", "A shell's centre is the mean energy of the middle 80% of its filled states, over all its element's atoms, and its marks are the means around their 10% and 90% points. Its count includes its share of the bonds, so a formally empty shell has one too.", "What a shell has below the lowest energy that is counted, as in the 2s bands of N, O and F, is left out, so its count can be short.", "Energies are from the valence-band top, and states are counted down to −12 eV, or −17 for Hg 5d. A shell may have gaps between its marks, so its centre is a mean and needn't be a level. Weight in a distant band can pull a mark far out, and the centre too.", "The shares of the highest filled and the lowest empty state are means over any states that are degenerate with them. Those within 0.3 eV can differ, since a flatter band nearby can outweigh that state.", "These states are calculated without spin–orbit coupling, which would split Hg 5d.", "The remaining notes are on the crystal's structure and ground state.", "r²SCAN puts Cu's and Ag's filled d levels too high, so such a compound's gap is typically 1 to 2 eV too narrow, and can close."], "caution": "Some of these results are doubtful; see the notes after them.", "values": {"filled_shells": {"Ag 4d": {"electrons_per_atom": 9.9, "centre_eV": -1.29, "lower_mark_eV": -3.3, "upper_mark_eV": -0.4}, "Hg 5d": {"electrons_per_atom": 9.9, "centre_eV": -4.82, "lower_mark_eV": -5.9, "upper_mark_eV": -2.6}, "F 2p": {"electrons_per_atom": 5.7, "centre_eV": -3.59, "lower_mark_eV": -5.2, "upper_mark_eV": -0.8}}, "shares_within_0.3_eV_of_the_valence_band_top_percent": {"Ag 4d": 70, "F 2p": 27, "Hg 5d": 1, "the rest": 2}, "shares_within_0.3_eV_of_the_conduction_band_bottom_percent": {"Ag 4d": 19, "F 2p": 7, "the rest": 74}, "shares_of_the_highest_filled_state_percent": {"Ag 4d": 69, "F 2p": 29, "the rest": 2}, "shares_of_the_lowest_empty_state_percent": {"Ag 4d": 23, "F 2p": 3, "the rest": 75}}, "structure": {"cell": {"a": 9.844, "c": 7.867}, "sites": [["Ag", "18f", 0.015, 0.2332, 0.6511], ["Hg", "3a", 0, 0, 0], ["F", "6c", 0, 0, 0.3254], ["F", "18f", 0.0487, 0.2441, 0.1152]], "relaxed_in": "r²SCAN", "starting_structure": "a calculated one from the Alexandria database"}, "ground_state": {"method": "r²SCAN", "program": "our DFT code", "energy_above_hull_meV_per_atom": 52, "magnetic_order": "none"}, "notes_on_the_results": {"notes": ["The rest of the states lies in shells that aren't named, such as most elements' outer s, or in no orbital, as between the atoms. At the conduction-band bottom it is so large that the named shells are a poor description. Most metals' empty p shells aren't projected on, so their neighbours' counts and shares take in part of that weight."]}, "run_times": {"this_property": ["Our DFT code, r²SCAN single point with density of states (15 atoms, 5×5×5 k-mesh, 10×10×10 k-mesh for the density of states): 41 s on 16 vCPUs (Intel Xeon)."]}}